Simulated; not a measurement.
{"formula": "YAl2B28", "space_group": "P1", "property": "electric field gradients and quadrupole couplings", "method": {"name": "r²SCAN", "program": "dft", "known_error": "In our tests on 74 crystals, 83 quadrupole couplings of various elements lay typically 10% from the measured ones, and within 25% four times in five, though small ones can be far off."}, "notes": ["The gradients are for atoms at rest. Vzz is the tensor's principal value of largest size. A coupling is the size of eQVzz/h, for the isotope's tabulated quadrupole moment Q (Stone, IAEA, INDC(NDS)-0833, 2021). A site's number counts its element's sites in the structure's order.", "The remaining notes are on the crystal's structure and ground state.", "In an intermetallic compound, boride, carbide or silicide of a transition metal, the gap in r²SCAN can be too wide as well as too narrow."], "caution": "Some of these results are doubtful; see the notes after them.", "values": {"sites": {"Y1": {"Vzz_1e21_V_per_m2": 9.77, "asymmetry": 0.37}, "Y2": {"Vzz_1e21_V_per_m2": 10.3, "asymmetry": 0.59}, "Al1": {"Vzz_1e21_V_per_m2": 5.05, "asymmetry": 0.87, "Vzz_axis": "at 81° to its shortest bond (to B)", "isotope": "27Al", "quadrupole_coupling_size_MHz": 17.9, "highest_NQR_line_MHz": 4.84}, "Al2": {"Vzz_1e21_V_per_m2": 4.65, "asymmetry": 0.85, "Vzz_axis": "at 85° to its shortest bond (to B)", "isotope": "27Al", "quadrupole_coupling_size_MHz": 16.5, "highest_NQR_line_MHz": 4.47}, "Al3": {"Vzz_1e21_V_per_m2": 4.99, "asymmetry": 0.83, "Vzz_axis": "at 82° to its shortest bond (to B)", "isotope": "27Al", "quadrupole_coupling_size_MHz": 17.7, "highest_NQR_line_MHz": 4.81}, "Al4": {"Vzz_1e21_V_per_m2": -4.88, "asymmetry": 0.49, "Vzz_axis": "at 29° to its shortest bond (to B)", "isotope": "27Al", "quadrupole_coupling_size_MHz": 17.3, "highest_NQR_line_MHz": 4.97}, "B1": {"Vzz_1e21_V_per_m2": -1.25, "asymmetry": 0.09, "isotope": "11B", "quadrupole_coupling_size_MHz": 1.22, "highest_NQR_line_MHz": 0.612}, "B2": {"Vzz_1e21_V_per_m2": -0.71, "asymmetry": 0.46, "isotope": "11B", "quadrupole_coupling_size_MHz": 0.7, "highest_NQR_line_MHz": 0.362}, "B3": {"Vzz_1e21_V_per_m2": -0.71, "asymmetry": 0.46, "isotope": "11B", "quadrupole_coupling_size_MHz": 0.702, "highest_NQR_line_MHz": 0.363}, "B4": {"Vzz_1e21_V_per_m2": -0.75, "asymmetry": 0.39, "isotope": "11B", "quadrupole_coupling_size_MHz": 0.741, "highest_NQR_line_MHz": 0.38}, "B5": {"Vzz_1e21_V_per_m2": -0.86, "asymmetry": 0.45, "isotope": "11B", "quadrupole_coupling_size_MHz": 0.843, "highest_NQR_line_MHz": 0.436}, "B6": {"Vzz_1e21_V_per_m2": -0.92, "asymmetry": 0.4, "isotope": "11B", "quadrupole_coupling_size_MHz": 0.907, "highest_NQR_line_MHz": 0.465}, "B7": {"Vzz_1e21_V_per_m2": -1.2, "asymmetry": 0.35, "isotope": "11B", "quadrupole_coupling_size_MHz": 1.18, "highest_NQR_line_MHz": 0.602}, "B8": {"Vzz_1e21_V_per_m2": -1.03, "asymmetry": 0.58, "isotope": "11B", "quadrupole_coupling_size_MHz": 1.02, "highest_NQR_line_MHz": 0.535}, "B9": {"Vzz_1e21_V_per_m2": -1.0, "asymmetry": 0.22, "isotope": "11B", "quadrupole_coupling_size_MHz": 0.979, "highest_NQR_line_MHz": 0.493}, "B10": {"Vzz_1e21_V_per_m2": -1.06, "asymmetry": 0.4, "isotope": "11B", "quadrupole_coupling_size_MHz": 1.04, "highest_NQR_line_MHz": 0.533}, "B11": {"Vzz_1e21_V_per_m2": 0.47, "asymmetry": 0.63, "isotope": "11B", "quadrupole_coupling_size_MHz": 0.458, "highest_NQR_line_MHz": 0.244}, "B12": {"Vzz_1e21_V_per_m2": -0.6, "asymmetry": 0.69, "isotope": "11B", "quadrupole_coupling_size_MHz": 0.587, "highest_NQR_line_MHz": 0.316}, "B13": {"Vzz_1e21_V_per_m2": 0.97, "asymmetry": 0.93, "isotope": "11B", "quadrupole_coupling_size_MHz": 0.956, "highest_NQR_line_MHz": 0.542}, "B14": {"Vzz_1e21_V_per_m2": -1.15, "asymmetry": 0.16, "isotope": "11B", "quadrupole_coupling_size_MHz": 1.13, "highest_NQR_line_MHz": 0.566}, "B15": {"Vzz_1e21_V_per_m2": -0.57, "asymmetry": 0.95, "isotope": "11B", "quadrupole_coupling_size_MHz": 0.561, "highest_NQR_line_MHz": 0.32}, "B16": {"Vzz_1e21_V_per_m2": -0.71, "asymmetry": 0.27, "isotope": "11B", "quadrupole_coupling_size_MHz": 0.699, "highest_NQR_line_MHz": 0.354}, "B17": {"Vzz_1e21_V_per_m2": -0.78, "asymmetry": 0.59, "isotope": "11B", "quadrupole_coupling_size_MHz": 0.769, "highest_NQR_line_MHz": 0.406}, "B18": {"Vzz_1e21_V_per_m2": 0.69, "asymmetry": 0.64, "isotope": "11B", "quadrupole_coupling_size_MHz": 0.682, "highest_NQR_line_MHz": 0.363}, "B19": {"Vzz_1e21_V_per_m2": -1.02, "asymmetry": 0.07, "isotope": "11B", "quadrupole_coupling_size_MHz": 0.996, "highest_NQR_line_MHz": 0.498}, "B20": {"Vzz_1e21_V_per_m2": -1.04, "asymmetry": 0.41, "isotope": "11B", "quadrupole_coupling_size_MHz": 1.02, "highest_NQR_line_MHz": 0.523}, "B21": {"Vzz_1e21_V_per_m2": -0.58, "asymmetry": 0.76, "isotope": "11B", "quadrupole_coupling_size_MHz": 0.565, "highest_NQR_line_MHz": 0.309}, "B22": {"Vzz_1e21_V_per_m2": -0.92, "asymmetry": 0.4, "isotope": "11B", "quadrupole_coupling_size_MHz": 0.899, "highest_NQR_line_MHz": 0.462}, "B23": {"Vzz_1e21_V_per_m2": -1.14, "asymmetry": 0.43, "isotope": "11B", "quadrupole_coupling_size_MHz": 1.11, "highest_NQR_line_MHz": 0.574}, "B24": {"Vzz_1e21_V_per_m2": -1.11, "asymmetry": 0.36, "isotope": "11B", "quadrupole_coupling_size_MHz": 1.09, "highest_NQR_line_MHz": 0.557}, "B25": {"Vzz_1e21_V_per_m2": -0.89, "asymmetry": 0.49, "isotope": "11B", "quadrupole_coupling_size_MHz": 0.871, "highest_NQR_line_MHz": 0.453}, "B26": {"Vzz_1e21_V_per_m2": -0.9, "asymmetry": 0.58, "isotope": "11B", "quadrupole_coupling_size_MHz": 0.888, "highest_NQR_line_MHz": 0.468}, "B27": {"Vzz_1e21_V_per_m2": 0.89, "asymmetry": 0.97, "isotope": "11B", "quadrupole_coupling_size_MHz": 0.877, "highest_NQR_line_MHz": 0.502}, "B28": {"Vzz_1e21_V_per_m2": 0.79, "asymmetry": 0.59, "isotope": "11B", "quadrupole_coupling_size_MHz": 0.773, "highest_NQR_line_MHz": 0.409}, "B29": {"Vzz_1e21_V_per_m2": 1.0, "asymmetry": 0.34, "isotope": "11B", "quadrupole_coupling_size_MHz": 0.977, "highest_NQR_line_MHz": 0.498}, "B30": {"Vzz_1e21_V_per_m2": -0.45, "asymmetry": 0.76, "isotope": "11B", "quadrupole_coupling_size_MHz": 0.437, "highest_NQR_line_MHz": 0.239}, "B31": {"Vzz_1e21_V_per_m2": 0.78, "asymmetry": 0.87, "isotope": "11B", "quadrupole_coupling_size_MHz": 0.762, "highest_NQR_line_MHz": 0.426}, "B32": {"Vzz_1e21_V_per_m2": -0.54, "asymmetry": 0.88, "isotope": "11B", "quadrupole_coupling_size_MHz": 0.529, "highest_NQR_line_MHz": 0.297}, "B33": {"Vzz_1e21_V_per_m2": -0.98, "asymmetry": 0.44, "isotope": "11B", "quadrupole_coupling_size_MHz": 0.964, "highest_NQR_line_MHz": 0.498}, "B34": {"Vzz_1e21_V_per_m2": -1.07, "asymmetry": 0.47, "isotope": "11B", "quadrupole_coupling_size_MHz": 1.05, "highest_NQR_line_MHz": 0.545}, "B35": {"Vzz_1e21_V_per_m2": 0.44, "asymmetry": 0.87, "isotope": "11B", "quadrupole_coupling_size_MHz": 0.436, "highest_NQR_line_MHz": 0.244}, "B36": {"Vzz_1e21_V_per_m2": -0.62, "asymmetry": 0.57, "isotope": "11B", "quadrupole_coupling_size_MHz": 0.61, "highest_NQR_line_MHz": 0.321}, "B37": {"Vzz_1e21_V_per_m2": -1.08, "asymmetry": 0.22, "isotope": "11B", "quadrupole_coupling_size_MHz": 1.06, "highest_NQR_line_MHz": 0.536}, "B38": {"Vzz_1e21_V_per_m2": -1.16, "asymmetry": 0.16, "isotope": "11B", "quadrupole_coupling_size_MHz": 1.14, "highest_NQR_line_MHz": 0.574}, "B39": {"Vzz_1e21_V_per_m2": -0.88, "asymmetry": 0.11, "isotope": "11B", "quadrupole_coupling_size_MHz": 0.864, "highest_NQR_line_MHz": 0.433}, "B40": {"Vzz_1e21_V_per_m2": 0.97, "asymmetry": 0.42, "isotope": "11B", "quadrupole_coupling_size_MHz": 0.95, "highest_NQR_line_MHz": 0.489}, "B41": {"Vzz_1e21_V_per_m2": -0.72, "asymmetry": 0.34, "isotope": "11B", "quadrupole_coupling_size_MHz": 0.707, "highest_NQR_line_MHz": 0.36}, "B42": {"Vzz_1e21_V_per_m2": 0.78, "asymmetry": 0.87, "isotope": "11B", "quadrupole_coupling_size_MHz": 0.77, "highest_NQR_line_MHz": 0.43}, "B43": {"Vzz_1e21_V_per_m2": -0.66, "asymmetry": 0.84, "isotope": "11B", "quadrupole_coupling_size_MHz": 0.645, "highest_NQR_line_MHz": 0.358}, "B44": {"Vzz_1e21_V_per_m2": -1.26, "asymmetry": 0.11, "isotope": "11B", "quadrupole_coupling_size_MHz": 1.24, "highest_NQR_line_MHz": 0.622}, "B45": {"Vzz_1e21_V_per_m2": -0.68, "asymmetry": 0.59, "isotope": "11B", "quadrupole_coupling_size_MHz": 0.671, "highest_NQR_line_MHz": 0.355}, "B46": {"Vzz_1e21_V_per_m2": -0.86, "asymmetry": 0.54, "isotope": "11B", "quadrupole_coupling_size_MHz": 0.849, "highest_NQR_line_MHz": 0.444}, "B47": {"Vzz_1e21_V_per_m2": -1.0, "asymmetry": 0.22, "isotope": "11B", "quadrupole_coupling_size_MHz": 0.977, "highest_NQR_line_MHz": 0.492}, "B48": {"Vzz_1e21_V_per_m2": -1.23, "asymmetry": 0.13, "isotope": "11B", "quadrupole_coupling_size_MHz": 1.21, "highest_NQR_line_MHz": 0.607}, "B49": {"Vzz_1e21_V_per_m2": -0.91, "asymmetry": 0.45, "isotope": "11B", "quadrupole_coupling_size_MHz": 0.897, "highest_NQR_line_MHz": 0.463}, "B50": {"Vzz_1e21_V_per_m2": -1.17, "asymmetry": 0.55, "isotope": "11B", "quadrupole_coupling_size_MHz": 1.15, "highest_NQR_line_MHz": 0.601}, "B51": {"Vzz_1e21_V_per_m2": -0.56, "asymmetry": 0.87, "isotope": "11B", "quadrupole_coupling_size_MHz": 0.547, "highest_NQR_line_MHz": 0.306}, "B52": {"Vzz_1e21_V_per_m2": -0.41, "asymmetry": 0.82, "isotope": "11B", "quadrupole_coupling_size_MHz": 0.403, "highest_NQR_line_MHz": 0.223}, "B53": {"Vzz_1e21_V_per_m2": -0.86, "asymmetry": 0.43, "isotope": "11B", "quadrupole_coupling_size_MHz": 0.84, "highest_NQR_line_MHz": 0.433}, "B54": {"Vzz_1e21_V_per_m2": -0.55, "asymmetry": 0.94, "isotope": "11B", "quadrupole_coupling_size_MHz": 0.543, "highest_NQR_line_MHz": 0.309}, "B55": {"Vzz_1e21_V_per_m2": -0.73, "asymmetry": 0.31, "isotope": "11B", "quadrupole_coupling_size_MHz": 0.72, "highest_NQR_line_MHz": 0.366}, "B56": {"Vzz_1e21_V_per_m2": -1.12, "asymmetry": 0.04, "isotope": "11B", "quadrupole_coupling_size_MHz": 1.1, "highest_NQR_line_MHz": 0.551}}}, "structure": {"cell": {"a": 7.227, "b": 7.249, "c": 10.932, "alpha": 103.43, "beta": 100.67, "gamma": 111.29}, "sites": [["Y", "1a", -0.0007, -0.0007, -0.0007], ["Y", "1a", 0.2007, 0.4984, 0.2992], ["Al", "1a", 0.5711, 0.202, 0.6298], ["Al", "1a", 0.5949, 0.4859, 0.8881], ["Al", "1a", 0.6121, 0.7667, 0.1566], ["Al", "1a", 0.9512, 0.4698, 0.5153], ["B", "1a", 0.2022, 0.6071, 0.7824], ["B", "1a", 0.1977, 0.1057, 0.2831], ["B", "1a", 0.2022, 0.2617, 0.4455], ["B", "1a", 0.2039, 0.7635, 0.9433], ["B", "1a", 0.2198, 0.1201, 0.5576], ["B", "1a", 0.221, 0.3717, 0.806], ["B", "1a", 0.2252, 0.6204, 0.0612], ["B", "1a", 0.2236, 0.8741, 0.3079], ["B", "1a", 0.2307, 0.3756, 0.9745], ["B", "1a", 0.2351, 0.8781, 0.4747], ["B", "1a", 0.3532, 0.6162, 0.9376], ["B", "1a", 0.3562, 0.1172, 0.4334], ["B", "1a", 0.3682, 0.2854, 0.7178], ["B", "1a", 0.3751, 0.689, 0.6929], ["B", "1a", 0.3826, 0.5296, 0.5379], ["B", "1a", 0.3749, 0.1906, 0.193], ["B", "1a", 0.3779, 0.0287, 0.0335], ["B", "1a", 0.3763, 0.7958, 0.2231], ["B", "1a", 0.399, 0.2901, 0.0582], ["B", "1a", 0.4045, 0.7935, 0.5598], ["B", "1a", 0.5198, 0.5296, 0.6877], ["B", "1a", 0.5131, 0.0292, 0.1907], ["B", "1a", 0.5603, 0.1982, 0.9757], ["B", "1a", 0.5602, 0.453, 0.2287], ["B", "1a", 0.5622, 0.9493, 0.728], ["B", "1a", 0.5707, 0.7035, 0.4811], ["B", "1a", 0.5683, 0.1862, 0.8172], ["B", "1a", 0.5723, 0.698, 0.3217], ["B", "1a", 0.6196, 0.7907, 0.9684], ["B", "1a", 0.6312, 0.7819, 0.8066], ["B", "1a", 0.6248, 0.2897, 0.4677], ["B", "1a", 0.6308, 0.033, 0.0595], ["B", "1a", 0.6421, 0.5354, 0.5614], ["B", "1a", 0.6282, 0.2814, 0.3093], ["B", "1a", 0.6754, 0.4516, 0.0978], ["B", "1a", 0.6866, 0.9552, 0.5987], ["B", "1a", 0.7911, 0.1907, 0.2289], ["B", "1a", 0.8025, 0.6964, 0.7294], ["B", "1a", 0.8145, 0.4556, 0.2538], ["B", "1a", 0.8222, 0.6888, 0.0691], ["B", "1a", 0.8188, 0.2937, 0.0945], ["B", "1a", 0.8219, 0.192, 0.5659], ["B", "1a", 0.8234, 0.9557, 0.7515], ["B", "1a", 0.829, 0.7963, 0.5951], ["B", "1a", 0.8414, 0.3679, 0.8488], ["B", "1a", 0.8388, 0.8665, 0.3533], ["B", "1a", 0.9608, 0.1072, 0.3129], ["B", "1a", 0.9678, 0.6113, 0.8126], ["B", "1a", 0.9715, 0.1093, 0.4802], ["B", "1a", 0.9734, 0.3659, 0.7272], ["B", "1a", 0.9759, 0.6096, 0.9792], ["B", "1a", 0.9736, 0.865, 0.23], ["B", "1a", 0.9944, 0.2223, 0.8417], ["B", "1a", 0.9923, 0.7235, 0.3434], ["B", "1a", 0.9961, 0.3803, 0.0039], ["B", "1a", 0.9971, 0.878, 0.5039]], "relaxed_in": "r²SCAN", "starting_structure": "a guess, made by putting other elements into another crystal's structure, and relaxing or resizing it with learned potentials"}, "ground_state": {"method": "r²SCAN", "program": "dft", "energy_above_hull_meV_per_atom": 0, "magnetic_order": "none"}, "notes_on_the_results": {"notes": ["By Löwdin's projections, Al1's p orbital along the axis of Vzz holds 0.36 electrons, and the two across it 0.49 each on average; Al3's p orbital along the axis of Vzz holds 0.36 electrons, and the two across it 0.49 each on average; Al4's p orbital along the axis of Vzz holds 0.52 electrons, and the two across it 0.30 each on average. These counts move charge from anions to cations, so they compare only between sites with like neighbours, and to about 0.03 electron. In our tests such counts followed large changes of a gradient, but not always those of about 10%.", "Where the asymmetry is near 1, Vzz's sign and axis say little.", "The remaining notes are on the crystal's structure and ground state.", "The crystal's relaxation moved far from the starting structure."]}, "run_times": {"this_property": ["r²SCAN single point with electric field gradients (62 atoms, 100 k-points): 39 s on 16 vCPUs (AMD EPYC).", "r²SCAN single point (62 atoms, 100 k-points): 61 s on 16 vCPUs (AMD EPYC).", "Together these used 27 vCPU-minutes."]}}